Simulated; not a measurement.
{"formula": "MnO2", "space_group": "P4_2/mnm", "property": "surface energy and band edges", "of": {"face": "(2 1 0)", "terminations": ["O, with O at 0.22 Å, Mn at 0.38 Å and O at 0.76 Å beneath it as cut", "O, with Mn at 1.15 Å beneath it as cut"]}, "method": {"name": "r²SCAN+U (U = 1.7 eV on Mn) on a slab", "program": "dft"}, "notes": ["Those differ slightly, which adds to the error of any difference between the runs, and can by itself fail a check.", "The cut isn't flat, but goes round some atoms.", "The cut breaks 14.2 Mn–O (1.89 Å) bonds per nm², for the two new faces together.", "The slab's two sides differ, so its energy and stress are their means, and any pair of numbers is in the order of the terminations.", "With a U, the d or f electrons at a face may have several states, and no other was sought.", "The slab is bare and stoichiometric. A learned potential (PET-OMat) chose its cut.", "The remaining notes are on the crystal's structure and ground state.", "In our tests on oxides, the gap in r²SCAN with a U missed measured ones by 0.5 eV on average, and was about as often too wide as too narrow.", "r²SCAN+U can choose the wrong magnetic order, or give one to a crystal that really has none."], "caution": "Some of these results are doubtful; see the notes after them.", "values": {"mean_surface_energy_J_per_m2": null, "ionisation_energy_eV": null, "electron_affinity_eV": null}, "structure": {"cell": {"a": 4.387, "c": 2.88}, "sites": [["Mn", "2a", 0, 0, 0], ["O", "4f", 0.3052, 0.3052, 0]], "relaxed_in": "r²SCAN+U (U = 1.7 eV on Mn)", "starting_structure": "a measured one from the Crystallography Open Database", "slab": {"atoms": 54, "thickness_A": 17.7, "surface_cell": {"a": 2.88, "b": 9.81, "gamma": 90.0}}}, "ground_state": {"method": "r²SCAN+U", "program": "dft", "energy_above_hull_meV_per_atom": 0, "magnetic_order": "antiferromagnetic"}, "notes_on_the_results": {"notes": ["As cut, the slab has an electric field inside, from a polar cut or from charge that passes between its sides, and it wasn't relaxed. Another termination of this face needn't have one. Such a field tilts a slab's levels, and makes its energy depend on its thickness. So its figures are unreliable, and none is given as a value."], "on_the_method": {"known_error": "None applies, since it gives no value."}}, "run_times": {"this_property": ["The learned potential PET-OMat, first guess at the structure, which DFT may not use (6 atoms): 10 s on 4 vCPUs (Intel Xeon).", "The learned potential PET-OMat, screening and relaxations of candidate slabs, 3 runs (at most 96 atoms): from 30 s (1 face) to 3.8 min (13 faces) on 16 vCPUs, summing to 6.8 min.", "r²SCAN+U relaxation in a fixed cell, with its SCF unconverged (24 atoms, 32 k-points, spin-polarised, cell with vacuum, 2 steps): 3.9 min on 16 vCPUs (AMD EPYC).", "r²SCAN+U relaxation in a fixed cell (24 atoms, 32 k-points, spin-polarised, cell with vacuum, 7 steps): 13 min on 16 vCPUs (AMD EPYC).", "r²SCAN+U relaxation in a fixed cell, 7 runs (spin-polarised, cell with vacuum): from 39 s (24 atoms, 78 k-points, 4 steps) to 7.5 min (108 atoms, 28 k-points, 7 steps) on 16 vCPUs (AMD EPYC), summing to 17 min.", "r²SCAN+U single point, 12 runs (spin-polarised): from 21 s (6 atoms, 3,876 k-points) to 6.2 min (108 atoms, 60 k-points, cell with vacuum) on 16 vCPUs (AMD EPYC), summing to 23 min.", "r²SCAN+U single point, 4 runs (spin-polarised): from 14 s (6 atoms, 540 k-points) to 43 s (24 atoms, 24 k-points, cell with vacuum) on 4 vCPUs (AMD EPYC), summing to 1.7 min.", "HSE06 single point with band energies (6 atoms, 175 k-points, bands at 4 k-points, spin-polarised): 10 s on 16 vCPUs (AMD EPYC).", "r²SCAN+U single point with band energies, 2 runs (6 atoms, bands at 1 k-point, spin-polarised): 7 s (175 k-points) and 10 s (490 k-points) on 4 vCPUs (AMD EPYC).", "r²SCAN+U single point with band energies (36 atoms, 70 k-points, bands at 51 k-points, spin-polarised, cell with vacuum): 2.2 min on 16 vCPUs (AMD EPYC).", "HSE06 single point, 2 runs (24 atoms, spin-polarised, cell with vacuum): 12 min (24 k-points) and 16 min (28 k-points) on 16 vCPUs (AMD EPYC).", "HSE06 single point (72 atoms, 12 k-points, spin-polarised, cell with vacuum): 3.4 h on 32 vCPUs (AMD EPYC).", "Together these used 135 vCPU-hours.", "These runs were for 4 cuts of its faces together."]}}